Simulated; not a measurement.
{"formula": "Sc2Pd3Au3", "space_group": "R32", "property": "electric field gradients and quadrupole couplings", "method": {"name": "r²SCAN", "program": "our DFT code", "known_error": "These runs use's own PAW data, which differ from the ground state's."}, "notes": ["The gradients are for atoms at rest. Vzz is the tensor's principal value of largest size. A coupling is the size of eQVzz/h, for the isotope's tabulated quadrupole moment Q (Stone, IAEA, INDC(NDS)-0833, 2021).", "Spin–orbit coupling is left out, which can move the gradients at and beside Au. In our tests it moved some heavy elements' by next to nothing, and Bi's in Bi₂Se₃ by over half."], "caution": "Some of these results are doubtful; see the notes after them.", "structure": {"cell": {"a": 7.601, "c": 8.316}, "sites": [["Sc", "6c", 0, 0, 0.2329], ["Pd", "9d", 0.2904, 0, 0], ["Au", "9e", 0.7361, 0, 0.5]], "relaxed_in": "r²SCAN", "starting_structure": "a calculated one from the Alexandria database"}, "values": {"sites": {"Sc": {"Vzz_1e21_V_per_m2": 2.15, "asymmetry": 0.0, "isotope": "45Sc", "quadrupole_coupling_size_MHz": 11.5, "highest_NQR_line_MHz": 2.45}, "Pd": {"Vzz_1e21_V_per_m2": -8.89, "asymmetry": 0.0, "isotope": "105Pd", "quadrupole_coupling_size_MHz": 142, "highest_NQR_line_MHz": 42.6}, "Au": {"Vzz_1e21_V_per_m2": -19.5, "asymmetry": 0.86, "Vzz_axis": "towards a neighbouring Pd", "isotope": "197Au", "quadrupole_coupling_size_MHz": 258, "highest_NQR_line_MHz": 144}}}, "ground_state": {"method": "r²SCAN", "program": "our DFT code", "energy_above_hull_meV_per_atom": 99, "magnetic_order": "none"}, "notes_on_the_results": {"notes": ["By Löwdin's projections in our DFT code, Au's d orbitals hold 9.67 electrons, and dxy + dx²−y² − (dxz + dyz)/2 − dz² is +0.03, with z along the axis of Vzz. These counts move charge from anions to cations, so they compare only between sites with like neighbours, and to about 0.03 electron. A positive imbalance makes Vzz more positive, but uneven p orbitals, which aren't counted, often outweigh it.", "The gradient at Pd is what is left of large parts that cancel. In our repeats of gradients over 0.3 × 10²¹ V/m² that passed our other checks, our DFT code's and VASP's sizes differed by over a quarter at 3 of 36 sites of Pd.", "The gradient at Au is less sure than the known error says. Those of linear gold(I) were 11 to 38% too small, and those of square-planar gold(III) up to 1.9 mm/s off, most of all where the measured one is near zero.", "At Sc and Pd, a coarser mesh of k-points may change the gradient by up to a quarter, or by 0.04 × 10²¹ V/m² where it is small.", "Where the asymmetry is near 1, Vzz's sign and axis say little."]}, "run_times": {"this_property": ["Our DFT code, r²SCAN single point with electric field gradients (8 atoms, 3,456 k-points): 1.7 min on 4 vCPUs (Intel Xeon).", "Our DFT code, r²SCAN single point with electric field gradients on a coarser k-mesh as a check (8 atoms, 1,458 k-points): 90 s on 4 vCPUs (Intel Xeon).", "Our DFT code, r²SCAN single point (8 atoms, 686 k-points): 31 s on 4 vCPUs (Intel Xeon).", "Together these used 15 vCPU-minutes."]}}